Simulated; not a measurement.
{"formula": "Ni9Pt2Cu", "space_group": "P4/mmm", "property": "magnetocrystalline anisotropy and orbital moments", "method": {"name": "r²SCAN with spin–orbit coupling, in the projected form, by second variation, summed by tetrahedra, without the spins' canting", "program": "dft", "known_error": "On 20 ferromagnetic metals in our tests, given their measured structures and orders, it had the measured easy direction for 16 and the anisotropy constant within a factor of two for 10, but another order can reverse its sign. r²SCAN has no unique form for spins that can tilt. On 60 random magnets with small cells, in the DFT code but with smearing, older PAW data and coarser k-meshes, the spin–orbit part in its multicollinear form, which we trust less, differed from the projected form's by a median of 21%, and had the other sign for 6."}, "notes": ["The anisotropy field is 2K/M, the magnetic hardness is √(K/μ₀M²), and the bound on the energy product is for a coercivity as large as that field.", "With so heavy an element, second variation can be a third off a self-consistent result.", "The anisotropy is for 0 K, and includes the dipolar energy. We haven't tested the orbital moments against measurements.", "An element's sites are numbered as they come in the structure.", "The remaining notes are on the crystal's structure and ground state.", "r²SCAN can give a metal moments that are too large, or that the real one lacks, and can choose the wrong order."], "values": {"anisotropy_constant_MJ_per_m3": 1.95, "anisotropy_energy_meV_per_magnetic_atom": 0.19, "easy_axis": "c", "direction_is_clear_of_the_k_point_error": true, "anisotropy_field_T": 7.8, "magnetic_hardness_parameter": 2.49, "bound_on_the_energy_product_kJ_per_m3": 79, "spin_magnetisation_T": 0.63, "orbital_moments_μB": {"spins along c": {"Ni1": 0.043, "Ni2": 0.057, "Ni3": 0.013, "Ni4": 0.048, "Pt": 0.115, "Cu": 0.005}, "spins along a": {"Ni1": 0.053, "Ni2": 0.032, "Ni3": 0.054, "Ni4": 0.038, "Pt": 0.118, "Cu": 0.005}}}, "structure": {"cell": {"a": 3.6, "c": 10.646}, "sites": [["Ni", "1a", 0, 0, 0], ["Ni", "2e", 0, 0.5, 0.5], ["Ni", "2g", 0, 0, 0.3293], ["Ni", "4i", 0, 0.5, 0.1588], ["Pt", "2h", 0.5, 0.5, 0.3285], ["Cu", "1c", 0.5, 0.5, 0]], "relaxed_in": "r²SCAN", "starting_structure": "a calculated one from the Alexandria database"}, "ground_state": {"method": "r²SCAN", "program": "dft", "energy_above_hull_meV_per_atom": 29, "magnetic_order": "ferromagnetic"}, "notes_on_the_results": {"notes": ["Spin–orbit coupling is added to the collinear state by second variation. In r²SCAN the spin moments within atomic spheres are Ni1 0.72, Ni2 0.91, Ni3 0.85, Ni4 0.78, Pt 0.37 μB. The magnetic atoms are taken to be those of Ni1, Ni2, Ni3 and Ni4.", "The easy axis is c. Spins at right angles to it, along a, cost 0.187 meV per magnetic atom more, so K = 1.95 MJ/m³, to within about 0.18 from the k-points and how they are summed.", "In meV per magnetic atom, the energy along a less that along c is made of +0.152 from spin–orbit coupling in second variation with smearing, +0.035 from removing the smearing and +0.000 from the dipolar fields between the atoms (without a sample's shape). Half the change in each element's spin–orbit energy is Ni −0.056, Pt +0.174, Cu −0.002. That splits what two elements cause together equally between them, and would add up to the first part if second order were exact.", "Orbital moments are means over a site's atoms, projected on orthogonalised (Löwdin) atomic orbitals, in second variation, and positive where parallel to the atom's spin.", "The dipolar part is summed over the spin density of the run without spin–orbit coupling. It leaves out each atom's field on itself, taking an atom to be all the points that lie nearest to it.", "In its projected form, r²SCAN sees the spin density only along the direction that is being tested, so a tilt of the spins away from that direction has no exchange field. Symmetry lets the spins cant when they lie along some of these directions. The projected form leaves out the energy of that canting, which can exceed the whole anisotropy, and reverse its sign.", "The finest k-mesh has 7,776 points. The directions' energies are summed on it by tetrahedra, which have no smearing but converge more slowly with the k-mesh. The density, the spin and orbital moments and the elements' shares have a Gaussian smearing of 0.1 eV. The PAW data and the cutoff, of 627 eV, are the defaults of the DFT code."]}, "run_times": {"this_property": ["r²SCAN single point (12 atoms, 288 k-points, spin-polarised): 21 s on 8 vCPUs (Intel Xeon).", "NumPy and SciPy, dipolar sum over the spin density: 5 s on 8 vCPUs (Intel Xeon).", "r²SCAN single point with force-theorem magnetic anisotropy, continued from the converged state, 2 runs (12 atoms, 288 k-points, spin-polarised): 2.7 min (2,304-point k-mesh for the non-self-consistent bands) and 5.9 min (7,776-point k-mesh for the non-self-consistent bands) on 8 vCPUs (Intel Xeon).", "Together these used 73 vCPU-minutes."]}}